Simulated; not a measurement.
{"material": "anatase TiO₂ with 1 Hf for Ti in 8 formula units, as a (101) film at +2% biaxial strain", "wanted": "its permittivity, soft modes and gap, as a capacitor's dielectric", "series": ["anatase TiO₂ with 1 M for Ti in 8 formula units, as a (101) film at +2% biaxial strain: M changes", "anatase TiO₂ with 1 Hf for Ti in 8 formula units, as a (hkl) film at +2% biaxial strain: the film's plane changes", "anatase TiO₂ with 1 Hf for Ti in 8 formula units, as a (101) film under biaxial strain: the strain changes"], "method": "Plane-wave PAW DFT in VASP 6.6.1 (a patched build, r10), at 0 K and without spin, in a neutral periodic cell, Ti₇HfO₁₆. It has a cutoff of 600 eV, mostly the GW potentials, a correction for Pulay stress, and 8 k-points, moved a quarter of a step off Γ. The learned potential PET-MAD searched for distortions from 33 shaken starts, and PBEsol relaxed its lowest 2 minima and went on from the lowest. Each functional relaxed the atoms and the lattice itself, and went on downhill wherever a vibration at Γ was unstable, alone or with a strain, whose stiffness was taken from the learned potential. So only distortions with this cell's period were tried. The film is a bulk cell with no surfaces, which can stretch and shear out of its plane. Its strain is counted from the stress-free cell's lattice in the same functional, with the shear that its dopants' order gives it, and is positive in tension. Force constants are by central differences: along all 69 directions in PBEsol, and along the soft and polar ones (16 in r²SCAN+rVV10 and 20 in the LDA) in the others, with PBEsol's between the rest. Optical permittivities and Born charges are by perturbation theory, which VASP doesn't have for meta-GGAs. So each permittivity that is labelled r²SCAN+rVV10 has that functional's structure and forces, but PBEsol's optical part and Born charges on that structure. For fields of 1 MV/cm, the atoms are relaxed at fixed strain under the field's forces on their zero-field Born charges, with the symmetry that the field leaves. Gaps are on a finer mesh through Γ. A hybrid's is for the r²SCAN+rVV10 structure, as PBEsol's gap there plus the hybrid's change from it on a coarse mesh. The dielectric-dependent hybrid is PBE0 with its share of exact exchange set to 1 over PBEsol's mean optical permittivity there.", "definitions": "Permittivities are relative and at fixed strain, for one domain with classical ions at 0 K, and have no part from moving walls, hopping defects or carriers. a, b and c are the conventional axes of the ideal anatase structure, as this cell deforms them. Where it shears them, values along a, b and c are along the three perpendicular directions that lie nearest to them. A mean is a third of the trace. A numerical range is for every force constant being 0.1 eV/Å² stiffer or softer, and a permittivity is given as over a value where a direction that carries a dipole is too flat to resolve. The permittivity between two fields is the change in electric displacement over the change in field, each applied to the relaxed cell. An axis's soft mode is the lowest transverse vibration that gives at least a tenth of the ions' permittivity along it, or else the one that gives most. Where several give about a tenth, a slight change in the forces can change which that is. Even with no strain, a film's plane can split equal vibrations, and so their share. A negative frequency is an imaginary one. A polar distortion is one that allows a polarisation which the ions on their ideal sites wouldn't, and may be only a dopant's off-centring. Shifts are from the nearest ideal sites, less the anions' mean shift. Their polarisation has no part from the electrons, and includes that of the atoms that move around a dopant or vacancy, which isn't ferroelectricity. Space groups hold within 0.012 Å, and coordinations are Hoppe's effective ones. A cell's framework is the bonds of the cations on Ti's sites, up to 1.3 times each one's mean length. The cell counts as its phase while it keeps most of the ideal framework's bonds, gains few others, and keeps roughly its shape, so it may be tilted, distorted, or rebuilt around a dopant.", "known_errors": ["Against measurements, where the first method is judged by marks that were set beforehand. In these checks alone, a cell with any polar distortion counts as having a 1/ε of 0, since none of the measured crystals is ferroelectric.", "1/ε of rutile, anatase, SnO₂ and GeO₂ at room temperature, in r²SCAN+rVV10, PBEsol and the LDA: 7 values are off by a mean 27%, 31% and 21%, or with signs −23%, −31% and −19% (mark 20%). That misses.", "1/ε of rutile, titanates and BaZrO₃ under 50 K, in r²SCAN+rVV10, PBEsol and the LDA: 6 values are off by a mean 32%, 49% and 31%, or with signs −27%, −49% and −2.7% (mark 20%). That misses.", "1/ε between undoped oxides or their axes, in r²SCAN+rVV10, PBEsol and the LDA: 20 changes are off by 23%, 24% and 26% of their mean size (mark 50%); the sign is right in 20, 20 and 20 of 20 (mark 80%). That passes. Scored again afterwards, with each polar cell's own permittivity: 20 changes are off by 24%, 26% and 26% of their mean size; the sign is right in 20, 19 and 20 of 20.", "1/ε with doping or alloying, in rutile, perovskites and MgO, where Al in rutile has only a sign, in r²SCAN+rVV10, PBEsol and the LDA: 7 changes are off by 132%, 122% and 136% of their mean size (mark 50%); the sign is right in 8, 5 and 7 of 10 (mark 80%). That misses. Scored again afterwards, with each polar cell's own permittivity: 7 changes are off by 62%, 72% and 63% of their mean size; the sign is right in 8, 6 and 7 of 10.", "Anatase's soft mode under strain, with no measurement on strained rutile, in r²SCAN+rVV10, PBEsol and the LDA: 3 changes are off by 113%, 121% and 62% of their mean size (mark 50%); the sign is right in 3, 3 and 3 of 3 (mark 100%). That misses.", "SrTiO₃'s permittivity between ±1 MV/cm at room temperature, from a fit that is probably extrapolated, and which of two directions in rutile a field lowers more, in r²SCAN+rVV10, PBEsol and the LDA: 1 value is off by 39%, 54% and 17%, or with signs 39%, 54% and 17% (mark 30%); the sign is right in 1, 1 and 1 of 1 (mark 100%). That misses.", "Undoped oxides' soft modes at room temperature, in r²SCAN+rVV10, PBEsol and the LDA: 11 values are off by a mean 17%, 27% and 15%, or with signs −14%, −27% and −9% (mark 15%). That misses.", "Lattice constants from rutile to RuO₂, IrO₂ and SnO₂, in r²SCAN+rVV10, PBEsol and the LDA: 6 changes are off by 10%, 17% and 16% of their mean size (mark 20%); the sign is right in 6, 6 and 6 of 6 (mark 100%). That passes.", "Undoped oxides' lattice constants at room temperature, in r²SCAN+rVV10, PBEsol and the LDA: 12 values are off by a mean 0.2%, 0.3% and 1.2%, or with signs −0.2%, −0.3% and −1.2% (mark 0.5%). That passes.", "Undoped oxides' optical permittivity, which for the first method is PBEsol's on its structure, in r²SCAN+rVV10, PBEsol and the LDA: 7 values are off by a mean 15%, 16% and 15%, or with signs 15%, 16% and 15% (mark 10%). That misses.", "Undoped oxides' gaps, mostly optical ones, in HSE06, the dielectric-dependent hybrid, r²SCAN+rVV10, PBEsol and the LDA: 18 values are off by a mean 8%, 6%, 29%, 42% and 40%, or with signs −2.6%, 3.0%, −29%, −42% and −40% (mark 10%); 11 changes are off by 38%, 20%, 38%, 48% and 43% of their mean size (mark 50%); the sign is right in 10, 11, 10, 9 and 10 of 11 (mark 80%). That passes.", "A ferroelectric cell's permittivity is that of one frozen domain. So a dopant or strain that makes it more polar can lower it here, and yet raise it at room temperature, by bringing the Curie point nearer. No such permittivity has a check against measurements.", "A finer k-mesh moved a soft mode's force constant by up to 0.1 eV/Å² in rutile, anatase and SrTiO₃, which is about 3% of a permittivity of 100, and 30% of one of 1,000. Equivalent axes can differ by as much. Four cases were repeated whole on finer meshes, which moved their gaps by under 1%.", "In the first 63 repeats in Quantum ESPRESSO, with other potentials, PBEsol's 1/ε differed by a median 3%. Soft crystals differed more: KTaO₃'s permittivity was about 330 here and 2,500 there, and BaO's 109 and 75.", "A doped cell is one arrangement, and not an average over them. So the arrangement, and the cell's shape, can decide the sign of a change, and of a trend with the share.", "The learned potential slightly favours polar forms. Of the first 135 cells that were searched again from another seed, two ended lower, by 1 and 4 meV per formula unit. "], "doubts": ["Some of these results are doubtful; see the notes after them."], "static_permittivity_normal_to_the_film": {"r²SCAN+rVV10": 51.8, "PBEsol": 56.5, "LDA": 45.0}, "static_permittivity_along_a_b_c": {"r²SCAN+rVV10": [58.5, 98.6, 29.4], "PBEsol": [63.3, 105, 31.6], "LDA": [50.6, 316, 27.8]}, "mean_static_permittivity": {"r²SCAN+rVV10": 62.2, "PBEsol": 66.6, "LDA": 132}, "principal_static_permittivities": {"r²SCAN+rVV10": [27.0, 58.8, 101], "PBEsol": [29.0, 63.6, 107], "LDA": [25.6, 51.0, 318]}, "optical_permittivity_along_a_b_c": {"PBEsol on the r²SCAN+rVV10 structure": [6.63, 6.27, 5.9], "PBEsol": [6.61, 6.23, 5.89], "LDA": [6.66, 6.35, 5.92]}, "normal to the film": {"static_permittivity's_numerical_range": {"r²SCAN+rVV10": [50.9, 52.8], "PBEsol": [55.3, 57.8], "LDA": [44.3, 46.1]}, "permittivity_between_fields_of_±1_MV_per_cm": {"r²SCAN+rVV10": 51.0, "PBEsol": 55.1, "LDA": 44.8}, "polarisation_gained_in_each_field_uC_per_cm2": {"r²SCAN+rVV10": [4.51, 4.35], "PBEsol": [4.84, 4.73], "LDA": [3.93, 3.83]}, "energy_stored_in_each_field_J_per_cm3": {"r²SCAN+rVV10": [2.23, 2.14], "PBEsol": [2.38, 2.32], "LDA": [1.96, 1.9]}}, "soft_mode_along_a_b_c_per_cm": {"r²SCAN+rVV10": [111, 85, 292], "PBEsol": [104, 120, 280], "LDA": [122, 26, 288]}, "its_share_of_the_ions'_permittivity": {"r²SCAN+rVV10": [0.23, 0.15, 0.21], "PBEsol": [0.28, 0.34, 0.18], "LDA": [0.13, 0.64, 0.25]}, "the_cell's_lowest_and_highest_optical_vibration_per_cm": {"PBEsol": [50, 824]}, "gap_eV": {"r²SCAN+rVV10": 2.59, "PBEsol": 2.22, "LDA": 2.17, "HSE06": 3.74, "dielectric-dependent hybrid": 3.64}, "dielectric-dependent_hybrid's_share_of_exact_exchange": 0.16, "space_group": {"r²SCAN+rVV10": "P1, with a polar distortion", "PBEsol": "P1, with a polar distortion", "LDA": "P1, with a polar distortion"}, "a_b_c_A": {"r²SCAN+rVV10": [3.753, 3.876, 9.816], "PBEsol": [3.746, 3.871, 9.846], "LDA": [3.722, 3.842, 9.75]}, "angles_deg": {"r²SCAN+rVV10": [90.0, 91.6, 90.0], "PBEsol": [90.0, 91.5, 90.0], "LDA": [90.0, 91.6, 90.0]}, "volume_per_formula_unit_A3": {"r²SCAN+rVV10": 35.68, "PBEsol": 35.68, "LDA": 34.84}, "mean_polar_shift_of_Ti_along_a_b_c_A": {"r²SCAN+rVV10": [-0.005, -0.009, 0.003], "PBEsol": [-0.004, -0.012, 0.002], "LDA": [-0.006, -0.003, 0.002]}, "polarisation_of_the_ions'_shifts_by_formal_charges_uC_per_cm2": {"r²SCAN+rVV10": 1.8, "PBEsol": 2.2, "LDA": 1.2}, "as_a_film": {"normal_along_a_b_c": [0.93, 0.0, 0.37], "mean_stress_in_the_plane_GPa": {"r²SCAN+rVV10": 5.5, "PBEsol": 5.1, "LDA": 5.8}, "energy_over_the_stress-free_cell_meV_per_formula_unit": {"r²SCAN+rVV10": 25.0, "PBEsol": 23.1, "LDA": 25.3}}, "what_explains_them_in_r²SCAN+rVV10": {"by_element": {"Ti": {"mean_bond_A": 1.957, "shortest_bond_A": 1.881, "coordination": 5.9, "largest_shift_A": 0.1, "mean_PBEsol_born_charge_along_a_b_c_e": [6.6, 6.15, 5.52]}, "Hf": {"mean_bond_A": 2.059, "shortest_bond_A": 2.022, "coordination": 5.9, "largest_shift_A": 0.04, "mean_PBEsol_born_charge_along_a_b_c_e": [5.91, 5.65, 5.75]}, "O": {"largest_shift_A": 0.14, "mean_PBEsol_born_charge_along_a_b_c_e": [-3.26, -3.04, -2.78]}}, "framework's_bonds": {"ideal": 48, "lost": 0, "new": 0}, "valence_edge": {"over_the_mean_potential_at_the_oxygen_cores_eV": 122.23, "elements'_shares": {"O": 0.96}}, "conduction_edge": {"over_the_mean_potential_at_the_oxygen_cores_eV": 124.82, "elements'_shares": {"Ti": 0.97}}}, "changes": {"from": "anatase TiO₂ with 1 Hf for Ti in 8 formula units, as a (101) film at 0% biaxial strain", "1000 over the static permittivity normal to the film": {"r²SCAN+rVV10": 3.9, "PBEsol": 4.8, "LDA": 4.2, "methods_agree_on_the_sign": "yes"}, "1000 over the mean static permittivity": {"r²SCAN+rVV10": -1.8, "PBEsol": -0.2, "LDA": -13.0, "methods_agree_on_the_sign": "too close to tell"}, "the permittivity between fields of ±1 MV/cm normal to the film": {"r²SCAN+rVV10": -11.4, "PBEsol": -15.6, "LDA": -9.9, "methods_agree_on_the_sign": "yes"}, "the gap, in eV": {"r²SCAN+rVV10": 0.05, "PBEsol": 0.07, "LDA": 0.05, "HSE06": 0.05, "dielectric-dependent hybrid": 0.06, "methods_agree_on_the_sign": "yes"}}, "r²SCAN+rVV10_structure": {"cell_A": [[3.752, 3.877, -0.054], [3.752, -3.874, -0.054], [0.123, -0.001, -9.815]], "fractional_positions": {"Ti": "0.0043 0.5048 0.4943; 0.2364 0.2537 0.2464; 0.0061 0.9994 0.9967; 0.2455 0.7436 0.7595; 0.7519 0.2500 0.7598; 0.7398 0.7503 0.2460; 0.5056 0.4994 0.9967", "Hf": "0.5049 0.0051 0.4976", "O": "0.9944 0.4935 0.2900; 0.9997 0.4986 0.7154; 0.9985 0.9971 0.7983; 0.4951 0.9922 0.2842; 0.2481 0.2541 0.0414; 0.2485 0.2626 0.4473; 0.4998 0.9983 0.7140; 0.9976 0.9963 0.2027; 0.2433 0.7430 0.5516; 0.2534 0.7528 0.9581; 0.4983 0.4970 0.7983; 0.7637 0.2634 0.5521; 0.7525 0.7497 0.0415; 0.7628 0.7485 0.4473; 0.7521 0.2515 0.9582; 0.4977 0.4952 0.2027"}}, "notes_on_the_results": {"doubts": ["In r²SCAN+rVV10, PBEsol and the LDA the cell is polar, so its permittivity may be a frozen ferroelectric's, and far from that at room temperature."]}, "run_times": ["a search with the learned potential PET-MAD, 2 runs (24 atoms): 83 to 91 s each on 16 vCPUs (AMD EPYC).", "PBEsol relaxation in VASP, 5 runs (24 atoms): 85 to 195 s each on 16 vCPUs (AMD EPYC, Intel Xeon).", "PBEsol forces on displaced atoms in VASP, 7 runs (24 atoms): 924 to 1,485 s each on 16 vCPUs (AMD EPYC, Intel Xeon).", "r²SCAN+rVV10 relaxation in VASP, 2 runs (24 atoms): 1,026 to 1,061 s each on 16 vCPUs (AMD EPYC).", "PBEsol permittivity and Born charges by perturbation theory in VASP, 3 runs (24 atoms): 523 to 850 s each on 16 vCPUs (AMD EPYC, Intel Xeon).", "r²SCAN+rVV10 forces on displaced atoms in VASP, 6 runs (24 atoms): 523 to 1,185 s each on 16 vCPUs (AMD EPYC, Intel Xeon).", "r²SCAN+rVV10 relaxation under constant forces in VASP, 2 runs (24 atoms): 693 to 1,850 s each on 16 vCPUs (AMD EPYC).", "r²SCAN+rVV10 levels on a fine mesh in VASP (24 atoms): 850 s on 16 vCPUs (AMD EPYC).", "PBEsol relaxation under constant forces in VASP, 2 runs (24 atoms): 182 to 191 s each on 16 vCPUs (AMD EPYC).", "PBEsol levels on a fine mesh in VASP, 3 runs (24 atoms): 250 to 413 s each on 16 vCPUs (AMD EPYC).", "LDA relaxation in VASP, 2 runs (24 atoms): 332 to 387 s each on 16 vCPUs (AMD EPYC).", "LDA forces on displaced atoms in VASP, 4 runs (24 atoms): 405 to 754 s each on 16 vCPUs (AMD EPYC).", "LDA permittivity and Born charges by perturbation theory in VASP (24 atoms): 593 s on 16 vCPUs (AMD EPYC).", "LDA relaxation under constant forces in VASP, 2 runs (24 atoms): 218 to 287 s each on 16 vCPUs (AMD EPYC).", "LDA levels on a fine mesh in VASP (24 atoms): 308 s on 16 vCPUs (AMD EPYC).", "HSE06 single point in VASP, 2 runs (24 atoms): 934 to 1,102 s each on 32 vCPUs (AMD EPYC).", "dielectric-dependent hybrid single point in VASP (24 atoms): 816 s on 32 vCPUs (Intel Xeon)."]}